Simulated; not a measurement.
{"material": "amorphous Al₅₀Si₅₀ oxide", "nominal_atomic_percent": {"Al": 18.18, "O": 63.64, "Si": 18.18}, "how_its_cells_were_made": "The learned potential PET-MAD-S 1.6 cooled 6 melts of about 99 atoms (starting temperature 3800 to 4400 K) at 84 to 96 K/ps, with its pressure corrected to DFT's, to 45% of their starting temperature, and then to 300 K in a few ps. VASP, in r²SCAN+rVV10 without spin, then relaxed each glass's atoms and volume at 0 K. Springs kept the hot anions from pairing. So fast a quench leaves more disorder than a real glass has, and the composition may really crystallise or unmix.", "cell": "Number 2 of 6. One cell's values scatter about the glass's.", "atoms_in_the_cell": {"Al": 18, "O": 63, "Si": 18}, "structure": {"method": "A learned potential's quench, last relaxed in r²SCAN+rVV10 by our DFT code.", "cubic_cell_side_angstrom": 10.826, "positions_angstrom": {"Al": [[2.22, 0.78, 5.19], [10.1, 3.69, 8.47], [3.89, 7.64, 3.22], [0.32, 0.75, 2.81], [3.2, 1.67, 0.53], [2.08, 6.27, 4.21], [8.76, 4.14, 0.28], [0.79, 0.89, 8.17], [8.25, 9.51, 5.8], [7.03, 3.28, 9.35], [3.62, 6.14, 10.25], [9.04, 3.19, 3.46], [1.25, 3.52, 3.8], [7.39, 9.57, 0.34], [2.68, 4.64, 1.66], [4.0, 10.15, 1.52], [4.14, 2.46, 3.17], [0.99, 10.17, 0.07]], "O": [[3.2, 6.11, 2.79], [3.78, 7.87, 10.41], [10.21, 5.58, 0.32], [10.13, 8.31, 7.79], [0.16, 10.26, 9.25], [5.89, 8.27, 8.92], [7.53, 8.13, 1.25], [5.85, 4.03, 8.45], [0.7, 10.02, 3.31], [6.45, 5.83, 1.95], [10.18, 4.24, 6.9], [3.0, 8.99, 2.47], [9.71, 6.94, 2.57], [4.46, 1.67, 10.13], [4.39, 5.02, 0.6], [1.44, 4.86, 5.01], [2.05, 5.74, 0.22], [7.24, 8.46, 6.68], [5.4, 8.21, 2.73], [9.04, 4.4, 2.11], [2.91, 3.68, 3.22], [2.12, 1.21, 9.2], [3.99, 1.54, 7.45], [0.82, 4.84, 2.44], [0.5, 6.46, 6.38], [10.39, 3.61, 4.45], [2.35, 3.07, 0.88], [3.73, 1.89, 4.92], [6.04, 2.06, 6.02], [7.54, 0.06, 5.03], [10.8, 0.49, 1.0], [5.71, 6.3, 7.06], [4.08, 1.01, 2.13], [5.43, 9.75, 0.3], [4.6, 8.67, 6.72], [4.28, 4.05, 6.45], [0.85, 6.81, 9.07], [1.36, 1.68, 3.84], [5.41, 3.38, 2.41], [9.24, 2.48, 0.27], [7.5, 7.25, 3.82], [8.96, 10.52, 7.5], [2.93, 10.02, 5.23], [1.17, 0.9, 6.53], [3.28, 7.43, 4.94], [4.01, 10.16, 8.92], [8.55, 2.0, 6.39], [9.48, 5.87, 4.86], [10.12, 1.87, 8.41], [0.83, 8.7, 0.99], [9.41, 8.62, 4.85], [6.91, 3.93, 0.26], [0.63, 4.17, 9.39], [8.49, 9.33, 9.81], [9.61, 1.64, 2.71], [1.1, 7.5, 3.5], [8.62, 4.17, 9.31], [7.56, 2.64, 4.05], [3.73, 5.61, 8.62], [8.03, 0.19, 1.05], [1.98, 8.38, 7.18], [2.61, 10.73, 0.51], [7.48, 1.65, 8.83]], "Si": [[7.4, 1.64, 5.28], [0.75, 5.57, 10.1], [4.53, 2.46, 6.26], [3.15, 8.68, 6.06], [0.69, 7.46, 7.58], [9.27, 1.17, 1.12], [9.1, 7.24, 4.1], [6.75, 7.36, 2.4], [10.67, 5.05, 5.64], [10.26, 5.55, 2.0], [9.58, 9.5, 8.7], [4.88, 5.02, 7.66], [5.9, 7.89, 7.3], [4.73, 9.0, 9.78], [1.3, 8.75, 2.54], [3.71, 0.95, 8.91], [5.77, 4.51, 1.34], [8.67, 1.32, 7.82]]}}, "density": {"method": "The volume that VASP's r²SCAN+rVV10 gave after the learned potential's quench.", "known_error": "It was 4% from the measured density (root mean square) in 45 oxide glasses and dense films.", "g_per_cm3": 2.62}, "thermal_conductivity": {"method": "Calculated by the harmonic theory of Allen and Feldman, in r²SCAN+rVV10 without spin, by our plane-wave PAW DFT code. That relaxed the cell's atoms again at its volume, to 0.003 eV/Å, and found its force constants by perturbation theory, at 500 eV and Γ. They were interpolated to 4×4×4 wavevectors, with the long-ranged forces of the Born charges. A mode's diffusivity sums its couplings to the others by the heat flux, and we gave that sum's delta function a Gaussian's standard deviation of 1.5 meV, which is four spacings of the lower half of the modes. The modes have Bose–Einstein statistics, and the structure is frozen at every temperature. Anharmonicity, the long free paths of sound waves, any electrons' heat and a film's interfaces are left out.", "known_error": "It usually reads low, and it failed its check on films. For about 55 bulk oxide glasses at room temperature, it gave a median 0.8 of the measured value, and 0.65 to 1.1 for eight in ten. About a quarter of those were measured as diffusivities, which we multiplied by our own heat capacities. For 19 oxide and nitride films the median was 0.8 too, but that range was 0.5 to 1.6, and it predicted the changes between one laboratory's films no better than assuming none. In–Zn and In–Ga–Zn oxides read 0.45 to 0.75, and no oxide of Hf or Zr could be checked. Other temperatures are nearly unchecked, and the cold values can be much lower still, as Si₃N₄'s was at 100 K.", "at_300_k_w_per_m_k": 1.08, "along_x_y_and_z_at_300_k_w_per_m_k": [1.02, 1.17, 1.04], "by_temperature_w_per_m_k": {"100 K": 0.493, "150 K": 0.714, "200 K": 0.873, "250 K": 0.99, "300 K": 1.08, "400 K": 1.19, "500 K": 1.26, "600 K": 1.31}}, "dielectric_response": {"method": "Perturbation theory in r²SCAN+rVV10 by our DFT code, on a shifted 2×2×2 mesh, with the ions' part from the harmonic modes at Γ. One soft mode can dominate that part in a cell.", "known_error": "These weren't themselves checked against measurements. In 356 oxide cells both constants were a median 2% above those of a method in VASP, whose static constant erred by about 25% against measured oxides. That one was 1.6 to 1.8 times too high for five of nine films with much La or Zr, and only 0.4 to 0.6 of the four highest measured constants, those of Nb₂O₅, SrTa₂O₆, LaLuO₃ and a bismuth borate.", "electronic_dielectric_constant": 2.44, "static_dielectric_constant": 5.71, "mean_born_charges_e": {"Al": 2.72, "O": -1.7, "Si": 3.21}}, "run_times": ["r²SCAN+rVV10 relaxation, perturbation theory with a field and Allen–Feldman sums in our DFT code (99 atoms): 332 s on 16 vCPUs (AMD EPYC)."]}